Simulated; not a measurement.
{"formula": "K3TlS3", "space_group": "C2/m", "property": "electric field gradients and quadrupole couplings", "method": {"name": "r²SCAN+rVV10", "program": "dft", "known_error": "In our tests on 74 crystals, 83 quadrupole couplings of various elements lay typically 10% from the measured ones, and within 25% four times in five, though small ones can be far off."}, "notes": ["The gradients are for atoms at rest. Vzz is the tensor's principal value of largest size. A coupling is the size of eQVzz/h, for the isotope's tabulated quadrupole moment Q (Stone, IAEA, INDC(NDS)-0833, 2021). A site's number counts its element's sites in the structure's order.", "Spin–orbit coupling is left out, which can move the gradients at and beside Tl. In our tests it moved some heavy elements' by next to nothing, and Bi's in Bi₂Se₃ by over half.", "We haven't compared a gradient at Tl with measurement, so the known error doesn't cover it.", "The remaining notes are on the crystal's structure and ground state.", "The gap in r²SCAN+rVV10 is typically 20 to 30% too narrow, by our tests."], "caution": "Some of these results are doubtful; see the notes after them.", "values": {"sites": {"K1": {"Vzz_1e21_V_per_m2": 0.24, "asymmetry": 0.93, "Vzz_axis": "at 66° to its shortest bond (to S)", "isotope": "39K", "quadrupole_coupling_size_MHz": 0.355, "highest_NQR_line_MHz": 0.201}, "K2": {"Vzz_1e21_V_per_m2": 1.4, "asymmetry": 0.91, "Vzz_axis": "along b", "isotope": "39K", "quadrupole_coupling_size_MHz": 2.04, "highest_NQR_line_MHz": 1.15}, "K3": {"Vzz_1e21_V_per_m2": 1.67, "asymmetry": 0.54, "Vzz_axis": "along c", "isotope": "39K", "quadrupole_coupling_size_MHz": 2.44, "highest_NQR_line_MHz": 1.28}, "Tl": {"Vzz_1e21_V_per_m2": 28.9, "asymmetry": 0.58}, "S1": {"Vzz_1e21_V_per_m2": -9.75, "asymmetry": 0.83, "isotope": "33S", "quadrupole_coupling_size_MHz": 16.4, "highest_NQR_line_MHz": 9.08}, "S2": {"Vzz_1e21_V_per_m2": 14.4, "asymmetry": 0.1, "isotope": "33S", "quadrupole_coupling_size_MHz": 24.2, "highest_NQR_line_MHz": 12.1}}}, "structure": {"cell": {"a": 8.708, "b": 13.233, "c": 7.57, "beta": 99.08}, "sites": [["K", "4g", 0, 0.1751, 0], ["K", "4h", 0, 0.2347, 0.5], ["K", "4i", 0.3916, 0, 0.1422], ["Tl", "4i", 0.1923, 0, 0.6425], ["S", "4i", 0.0997, 0, 0.3013], ["S", "8j", 0.1883, 0.3438, 0.2207]], "relaxed_in": "r²SCAN+rVV10", "starting_structure": "a calculated one from the Open Quantum Materials Database"}, "ground_state": {"method": "r²SCAN+rVV10", "program": "dft", "energy_above_hull_meV_per_atom": 0, "magnetic_order": "none"}, "notes_on_the_results": {"notes": ["Where the asymmetry is near 1, Vzz's sign and axis say little."]}, "run_times": {"this_property": ["r²SCAN+rVV10 single point with electric field gradients (14 atoms, 96 k-points): 16 s on 16 vCPUs (Intel Xeon)."]}}